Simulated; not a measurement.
{"formula": "YNi", "space_group": "Pnma", "property": "formation and cohesive energy", "units": {"formation energy": "eV per atom", "cohesive energy": "eV per atom"}, "notes": ["The measured volume is a single paper's, mostly at room temperature, and other papers' can differ from it by 1 or 2%.", "These energies are for 0 K, without zero-point motion, and without spin–orbit coupling unless their method names it.", "The starting structure is a measured one from the Crystallography Open Database, with 8 atoms in the primitive cell.", "A method without structure_from relaxed the crystal itself. Its time sums all of its runs on this crystal, with any search of magnetic orders. A method with structure_from starts from that ground state, whose runs its time leaves out, and so does one with relaxed_again_from, which then relaxes the crystal by its own method. Runs on elements and free atoms, which many crystals share, are mostly left out too. Machines differ, so like runs' times can differ severalfold. K-points are counted before symmetry."], "notes_on_several_methods": [{"methods": ["B3LYP", "HSE06", "HSE06+D3", "HSEsol", "PBE0", "r²SCAN0", "r²SCANh"], "note": "Elemental Ni's magnetic order and energy are in doubt, since its d orbitals have several states. In our tests in HSE06, a ferromagnet of lower symmetry lay 0.05 eV per atom below the cubic one that was compared."}], "calculated": {"learned potentials": [{"method": "MACE-MPA-0 (a learned potential that was trained on PBE), at its own relaxed structure and not DFT's", "program": "UPET 0.3.1; MACE 0.3.16; ASE 3.30", "values": {"formation energy": -0.431}, "vCPU_hours": 0.75, "longest_run": "The learned potentials MACE-MPA-0, PET-MAD, PET-OMat and PET-OMATPES, relaxation in each (80 atoms): 87 s on 4 vCPUs (AMD EPYC)", "time_is_shared_with": ["PET-OMATPES", "PET-OMat"]}, {"method": "PET-OMat (a learned potential that was trained on PBE), at its own relaxed structure and not DFT's", "program": "UPET 0.3.1; MACE 0.3.16; ASE 3.30", "values": {"formation energy": -0.443}, "vCPU_hours": 0.75, "longest_run": "The learned potentials MACE-MPA-0, PET-MAD, PET-OMat and PET-OMATPES, relaxation in each (80 atoms): 87 s on 4 vCPUs (AMD EPYC)", "time_is_shared_with": ["PET-OMATPES", "MACE-MPA-0"]}, {"method": "PET-OMATPES (a learned potential that was trained on r²SCAN), at its own relaxed structure and not DFT's", "program": "UPET 0.3.1; MACE 0.3.16; ASE 3.30", "values": {"formation energy": -0.384}, "vCPU_hours": 0.75, "longest_run": "The learned potentials MACE-MPA-0, PET-MAD, PET-OMat and PET-OMATPES, relaxation in each (80 atoms): 87 s on 4 vCPUs (AMD EPYC)", "time_is_shared_with": ["PET-OMat", "MACE-MPA-0"]}], "the local density approximation": [{"method": "LDA", "program": "our DFT code", "notes": ["Its PAW files were made for PBE, and in tests two programs' LDA formation energies typically differed by 0.01 eV per atom, and by 0.02 in oxides."], "values": {"formation energy": -0.445}, "volume_above_measured_percent": -8.5, "vCPU_hours": 0.34, "longest_run": "Our DFT code, LDA single point (16 atoms, 128 k-points, spin-polarised, light settings): 23 s on 16 vCPUs (Intel Xeon)"}], "GGAs": [{"method": "BLYP", "program": "our DFT code", "values": {"formation energy": -0.574}, "volume_above_measured_percent": 3.0, "vCPU_hours": 0.33, "longest_run": "Our DFT code, BLYP single point (8 atoms, 200 k-points, spin-polarised, light settings): 25 s on 4 vCPUs (Intel Xeon)"}, {"method": "PBE", "program": "VASP 6.6.1", "values": {"formation energy": -0.448}, "volume_above_measured_percent": 0.1}, {"method": "PBE", "program": "our DFT code", "values": {"formation energy": -0.444}, "volume_above_measured_percent": -0.3, "vCPU_hours": 0.34, "longest_run": "Our DFT code, PBE single point with band energies (8 atoms, 280 k-points, bands at 250 k-points): 22 s on 4 vCPUs (Intel Xeon)"}, {"method": "PBEsol", "program": "our DFT code", "values": {"formation energy": -0.422}, "volume_above_measured_percent": -4.9, "vCPU_hours": 0.39, "longest_run": "Our DFT code, PBEsol relaxation (8 atoms, 240 k-points, 7 steps): 20 s on 4 vCPUs (Intel Xeon)"}, {"method": "PBEsol", "program": "VASP 6.6.1", "values": {"formation energy": -0.426}, "volume_above_measured_percent": -4.7}, {"method": "revPBE", "program": "our DFT code", "values": {"formation energy": -0.44}, "volume_above_measured_percent": 2.2, "vCPU_hours": 0.44, "longest_run": "Our DFT code, revPBE single point with band energies (8 atoms, 280 k-points, bands at 250 k-points): 24 s on 4 vCPUs (Intel Xeon)"}, {"method": "RPBE", "program": "our DFT code", "values": {"formation energy": -0.439}, "volume_above_measured_percent": 3.1, "vCPU_hours": 0.44, "longest_run": "Our DFT code, RPBE single point (16 atoms, 5×5×5 k-mesh, spin-polarised, light settings): 23 s on 16 vCPUs (Intel Xeon)"}], "GGAs with dispersion forces": [{"method": "BEEF-vdW", "program": "VASP 6.6.1", "values": {"formation energy": -0.47}, "volume_above_measured_percent": 0.6}, {"method": "optB86b-vdW", "program": "VASP 6.6.1", "values": {"formation energy": -0.471}, "volume_above_measured_percent": -3.2}, {"method": "PBE+D3", "program": "our DFT code", "values": {"formation energy": -0.429}, "volume_above_measured_percent": -4.3, "vCPU_hours": 0.34, "longest_run": "Our DFT code, PBE+D3 single point (8 atoms, 210 k-points, spin-polarised, light settings): 25 s on 4 vCPUs (Intel Xeon)"}, {"method": "rev-vdW-DF2", "program": "VASP 6.6.1", "values": {"formation energy": -0.483}, "volume_above_measured_percent": -3.0}, {"method": "revPBE+D3", "program": "our DFT code", "values": {"formation energy": -0.398}, "volume_above_measured_percent": -5.3, "vCPU_hours": 0.39, "longest_run": "Our DFT code, revPBE+D3 single point (16 atoms, 128 k-points, spin-polarised, light settings): 23 s on 16 vCPUs (AMD EPYC)"}, {"method": "rVV10", "program": "VASP 6.6.1", "values": {"formation energy": -0.46}, "volume_above_measured_percent": 0.5}, {"method": "vdW-DF2", "program": "VASP 6.6.1", "values": {"formation energy": -0.59}, "volume_above_measured_percent": 4.8}, {"method": "vdW-DF3-opt2", "program": "VASP 6.6.1", "values": {"formation energy": -0.486}, "volume_above_measured_percent": -3.6}, {"method": "BEEF-vdW, with its ensemble's spread", "program": "VASP 6.6.1", "relaxed_again_from": "r²SCAN", "uncertainty_of_the_calculation": {"formation energy": 0.13}, "values": {"formation energy": -0.47}}], "meta-GGAs": [{"method": "LAK", "program": "VASP 6.6.1", "values": {"formation energy": -0.263}, "volume_above_measured_percent": 4.1, "notes_on_the_results": {"notes": ["Its formation energy is from hcp Y (space group P6_3/mmc, ferromagnetic in LAK, unlike the real metal) and ferromagnetic fcc Ni (space group Fm-3m)."]}}, {"method": "MS2", "program": "VASP 6.6.1", "values": {"formation energy": -0.33}, "volume_above_measured_percent": -2.5, "notes_on_the_results": {"notes": ["Its formation energy is from hcp Y (space group P6_3/mmc, ferromagnetic in MS2, unlike the real metal) and ferromagnetic fcc Ni (space group Fm-3m)."]}}, {"method": "revTPSS", "program": "VASP 6.6.1", "notes": ["In our tests this functional took one or more elements, which it isn't run on, to energies that seem too low by over 0.1 eV per atom. A compound could do the same."], "values": {"formation energy": -0.352}, "volume_above_measured_percent": -3.4}, {"method": "r²SCAN", "program": "our DFT code", "values": {"formation energy": -0.374, "cohesive energy": 4.76}, "volume_above_measured_percent": -1.3, "vCPU_hours": 0.46, "longest_run": "Our DFT code, r²SCAN single point (16 atoms, 5×5×5 k-mesh, spin-polarised, light settings): 30 s on 16 vCPUs (Intel Xeon)", "notes_on_the_results": {"notes": ["Its formation energy is from hcp Y (space group P6_3/mmc, ferromagnetic in r²SCAN, unlike the real metal; the moments lower it by about 40 meV per atom) and ferromagnetic fcc Ni (space group Fm-3m)."]}}, {"method": "r²SCAN", "program": "VASP 6.6.1", "values": {"formation energy": -0.372, "cohesive energy": 4.75}, "volume_above_measured_percent": -1.0, "notes_on_the_results": {"notes": ["Its formation energy is from hcp Y (space group P6_3/mmc, ferromagnetic in r²SCAN, unlike the real metal; the moments lower it by about 40 meV per atom) and ferromagnetic fcc Ni (space group Fm-3m)."]}}, {"method": "r²SCAN", "program": "ABINIT 10.8.3", "values": {"formation energy": -0.386}, "volume_above_measured_percent": -1.2, "notes_on_the_results": {"notes": ["Its formation energy is from hcp Y (space group P6_3/mmc, ferromagnetic in r²SCAN, unlike the real metal; the moments lower it by about 40 meV per atom) and ferromagnetic fcc Ni (space group Fm-3m)."]}}, {"method": "r²SCAN+D3", "program": "our DFT code", "values": {"formation energy": -0.368}, "volume_above_measured_percent": -3.1, "vCPU_hours": 0.6, "longest_run": "Our DFT code, r²SCAN+D3 single point (8 atoms, 210 k-points, spin-polarised, light settings): 34 s on 4 vCPUs (Intel Xeon)", "notes_on_the_results": {"notes": ["Its formation energy is from hcp Y (space group P6_3/mmc, ferromagnetic in r²SCAN+D3, unlike the real metal; the moments lower it by about 40 meV per atom) and ferromagnetic fcc Ni (space group Fm-3m)."]}}, {"method": "r²SCAN+D4", "program": "our DFT code", "values": {"formation energy": -0.359}, "volume_above_measured_percent": -2.1, "vCPU_hours": 0.49, "longest_run": "Our DFT code, r²SCAN+D4 single point (16 atoms, 5×5×5 k-mesh, spin-polarised, light settings): 31 s on 16 vCPUs (Intel Xeon)", "notes_on_the_results": {"notes": ["Its formation energy is from hcp Y (space group P6_3/mmc, ferromagnetic in r²SCAN+D4, unlike the real metal; the moments lower it by about 40 meV per atom) and ferromagnetic fcc Ni (space group Fm-3m)."]}}, {"method": "r²SCAN+rVV10", "program": "our DFT code", "values": {"formation energy": -0.363, "cohesive energy": 4.99}, "volume_above_measured_percent": -2.5, "vCPU_hours": 0.41, "longest_run": "Our DFT code, r²SCAN+rVV10 single point (8 atoms, 200 k-points, spin-polarised, light settings): 30 s on 4 vCPUs (Intel Xeon)", "notes_on_the_results": {"notes": ["Its formation energy is from hcp Y (space group P6_3/mmc, ferromagnetic in r²SCAN+rVV10, unlike the real metal; the moments lower it by about 40 meV per atom) and ferromagnetic fcc Ni (space group Fm-3m)."]}}], "hybrid functionals": [{"method": "B3LYP", "program": "our DFT code", "values": {"formation energy": -0.578}, "volume_above_measured_percent": 0.6, "vCPU_hours": 6.2, "longest_run": "Our DFT code, B3LYP relaxation (8 atoms, 90 k-points, 7 steps): 9.0 min on 16 vCPUs (AMD EPYC)", "notes_on_the_results": {"notes": ["Its formation energy is from hcp Y (space group P6_3/mmc, antiferromagnetic in the lowest state that our search found in B3LYP, unlike the real metal) and ferromagnetic fcc Ni (space group Fm-3m)."]}}, {"method": "HSE06", "program": "our DFT code", "values": {"formation energy": -0.394}, "volume_above_measured_percent": -2.0, "vCPU_hours": 3.8, "longest_run": "Our DFT code, HSE06 relaxation (8 atoms, 90 k-points, 7 steps): 8.5 min on 16 vCPUs (Intel Xeon)", "notes_on_the_results": {"notes": ["Its formation energy is from hcp Y (space group P6_3/mmc, ferromagnetic in the lowest state that our search found in HSE06, unlike the real metal; the moments lower it by about 50 meV per atom) and fcc Ni (space group Fm-3m, antiferromagnetic in the lowest state that our search found in HSE06, unlike the real metal)."]}}, {"method": "HSE06+D3", "program": "our DFT code", "values": {"formation energy": -0.429}, "volume_above_measured_percent": -7.7, "vCPU_hours": 3.5, "longest_run": "Our DFT code, HSE06+D3 relaxation (8 atoms, 90 k-points, 9 steps): 4.1 min on 16 vCPUs (AMD EPYC)", "notes_on_the_results": {"notes": ["Its formation energy is from hcp Y (space group P6_3/mmc, antiferromagnetic in the lowest state that our search found in HSE06+D3, unlike the real metal) and ferromagnetic fcc Ni (space group Fm-3m)."]}}, {"method": "HSEsol", "program": "our DFT code", "values": {"formation energy": -0.416}, "volume_above_measured_percent": -5.3, "vCPU_hours": 3.6, "longest_run": "Our DFT code, HSEsol relaxation (8 atoms, 90 k-points, 8 steps): 3.8 min on 16 vCPUs (AMD EPYC)", "notes_on_the_results": {"notes": ["Its formation energy is from hcp Y (space group P6_3/mmc, ferromagnetic in the lowest state that our search found in HSEsol, unlike the real metal) and ferromagnetic fcc Ni (space group Fm-3m)."]}}, {"method": "PBE0", "program": "our DFT code", "values": {"formation energy": -0.39}, "volume_above_measured_percent": -2.1, "vCPU_hours": 4.4, "longest_run": "Our DFT code, PBE0 relaxation (8 atoms, 90 k-points, 8 steps): 8.8 min on 16 vCPUs (AMD EPYC)", "notes_on_the_results": {"notes": ["Its formation energy is from hcp Y (space group P6_3/mmc, ferromagnetic in the lowest state that our search found in PBE0, unlike the real metal) and fcc Ni (space group Fm-3m, antiferromagnetic in the lowest state that our search found in PBE0, unlike the real metal)."]}}, {"method": "r²SCAN0", "program": "our DFT code", "values": {"formation energy": -0.245}, "volume_above_measured_percent": -2.3, "vCPU_hours": 4.4, "longest_run": "Our DFT code, r²SCAN0 relaxation (8 atoms, 90 k-points, 7 steps): 5.1 min on 16 vCPUs (AMD EPYC)", "notes_on_the_results": {"notes": ["Its formation energy is from hcp Y (space group P6_3/mmc, antiferromagnetic in the lowest state that our search found in r²SCAN0, unlike the real metal) and fcc Ni (space group Fm-3m, antiferromagnetic in the lowest state that our search found in r²SCAN0, unlike the real metal)."]}}, {"method": "r²SCANh", "program": "our DFT code", "values": {"formation energy": -0.359}, "volume_above_measured_percent": -2.3, "vCPU_hours": 4.6, "longest_run": "Our DFT code, r²SCANh relaxation (8 atoms, 90 k-points, 8 steps): 5.1 min on 16 vCPUs (AMD EPYC)", "notes_on_the_results": {"notes": ["Its formation energy is from hcp Y (space group P6_3/mmc, ferromagnetic in the lowest state that our search found in r²SCANh, unlike the real metal; the moments lower it by about 75 meV per atom) and ferromagnetic fcc Ni (space group Fm-3m)."]}}], "the RPA": [{"method": "RPA", "program": "VASP 6.6.1", "structure_from": "r²SCAN", "uncertainty_of_the_calculation": {"formation energy": 0.04, "cohesive energy": 0.33}, "notes": ["The RPA's orbitals, r²SCAN's and not PBEsol's, were chosen here partly because they matched measured energies and volumes slightly better, in tests that may have included this crystal."], "values": {"formation energy": -0.44, "cohesive energy": 4.7}}]}, "without_a_value": [{"methods": ["SCAN in VASP"], "why": "Our set-up doesn't run it."}, {"methods": ["AM05 in VASP"], "why": "Our set-up doesn't run it."}, {"methods": ["optB88-vdW in VASP"], "why": "Our set-up doesn't run it."}, {"methods": ["vdW-DF-cx in VASP"], "why": "It gave no result. The electrons did not reach self-consistency."}, {"methods": ["PBE+U in our DFT code"], "why": "Our set-up doesn't run it: PBE+U's Hubbard U and elements' energies were fitted to oxides, and don't hold in an alloy."}, {"methods": ["r²SCAN-L in VASP"], "why": "Our set-up doesn't run it."}, {"methods": ["OFR2 in VASP"], "why": "Our set-up doesn't run it."}, {"methods": ["AFQMC on cohesion, on r²SCAN in our DFT code"], "why": "Our set-up doesn't run it: This set-up of AFQMC has no energy for a free atom of Ni."}, {"methods": ["diffusion Monte Carlo on cohesion, on r²SCAN in our DFT code"], "why": "Our set-up doesn't run it: As it's set up here, diffusion Monte Carlo takes only an insulator without moments, and this crystal isn't one."}]}